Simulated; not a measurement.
{"formula": "Rb2Zn3(SeO3)4", "space_group": "P2_1/c", "property": "relaxed structure and ground state", "method": {"name": "r²SCAN", "program": "dft", "in_general": "The crystal is relaxed with density functional theory in a plane-wave PAW code, using r²SCAN, a meta-GGA functional, with spin. DFT starts from a learned potential's guess (PET-MAD or PET-OMat) where that lies near the starting structure, and from the starting structure too where the guess goes far. A few collinear magnetic orders are tried wherever a moment survives, and the relaxation keeps the starting symmetry unless such an order lowers it. All this is at 0 K, for perfectly ordered crystals, without zero-point energy, spin–orbit coupling, a Hubbard U or long-range dispersion forces."}, "values": {"volume_Å3_per_atom": 17.61, "density_g_per_cm3": 3.93, "formation_energy_eV_per_atom": -1.329, "cohesive_energy_eV_per_atom": 3.71, "band_gap_eV": 4.6, "least_direct_gap_eV": 4.62, "magnetic_order": "none"}, "structure": {"cell": {"a": 14.11, "b": 7.082, "c": 14.855, "beta": 94.82}, "sites": [["Rb", "4e", 0.0032, 0.1271, 0.3352], ["Rb", "4e", 0.4953, 0.6605, 0.1717], ["Zn", "4e", 0.1043, 0.1572, 0.0776], ["Zn", "4e", 0.2591, 0.1081, 0.7727], ["Zn", "4e", 0.3864, 0.118, 0.0799], ["Se", "4e", 0.1193, 0.6083, 0.404], ["Se", "4e", 0.2457, 0.5569, 0.7257], ["Se", "4e", 0.255, 0.0119, 0.5581], ["Se", "4e", 0.3841, 0.6705, 0.4064], ["O", "4e", 0.016, 0.7222, 0.3705], ["O", "4e", 0.0781, 0.0909, 0.9501], ["O", "4e", 0.1432, 0.0788, 0.5779], ["O", "4e", 0.1464, 0.532, 0.3008], ["O", "4e", 0.1752, 0.5602, 0.6268], ["O", "4e", 0.2057, 0.1396, 0.2767], ["O", "4e", 0.3005, 0.2109, 0.5146], ["O", "4e", 0.3104, 0.4956, 0.1647], ["O", "4e", 0.3547, 0.0142, 0.1972], ["O", "4e", 0.3715, 0.0458, 0.8566], ["O", "4e", 0.4067, 0.6196, 0.5176], ["O", "4e", 0.4927, 0.7427, 0.3773]], "relaxed_in": "r²SCAN", "starting_structure": "a measured one from the Crystallography Open Database", "before_relaxation": {"space_group": "P2_1/c", "cell": {"a": 14.063, "b": 7.103, "c": 14.608, "beta": 94.31}, "sites": [["Rb", "4e", 0.0001, 0.1315, 0.339], ["Rb", "4e", 0.4964, 0.6597, 0.1673], ["Zn", "4e", 0.1052, 0.1591, 0.0758], ["Zn", "4e", 0.2582, 0.101, 0.7702], ["Zn", "4e", 0.3867, 0.1257, 0.0782], ["Se", "4e", 0.1187, 0.6181, 0.4045], ["Se", "4e", 0.2446, 0.5437, 0.7274], ["Se", "4e", 0.2556, 0.0068, 0.552], ["Se", "4e", 0.383, 0.6713, 0.4061], ["O", "4e", 0.016, 0.7262, 0.3717], ["O", "4e", 0.0794, 0.0836, 0.9475], ["O", "4e", 0.145, 0.0764, 0.5702], ["O", "4e", 0.1504, 0.5539, 0.3008], ["O", "4e", 0.1774, 0.5582, 0.6274], ["O", "4e", 0.2006, 0.15, 0.2735], ["O", "4e", 0.3058, 0.1983, 0.5095], ["O", "4e", 0.308, 0.5044, 0.1594], ["O", "4e", 0.3518, 0.0324, 0.1998], ["O", "4e", 0.3717, 0.0399, 0.8534], ["O", "4e", 0.4045, 0.6162, 0.5178], ["O", "4e", 0.4908, 0.7456, 0.3788]]}}, "measured": ["The calculation began from the structure of COD 1560652 (Lü et al., Journal of Solid State Chemistry, 2016, doi:10.1016/j.jssc.2016.09.031)."], "notes_on_the_results": {"notes": ["Relaxed Rb₂Zn₃(SeO₃)₄: space group P2_1/c, 84 atoms in the primitive cell, 17.61 Å³ per atom, 3.93 g/cm³", "Neighbours: Rb1 and Rb2 have 7 O at 2.78 to 3.43 Å [more O from 3.57 Å]. Zn1, Zn2 and Zn3 have 4 O at 1.92 to 1.98 Å [ZnO₄ tetrahedron, angles 92 to 129°]. Se1, Se2, Se3 and Se4 have 3 O at 1.69 to 1.71 Å [SeO₃ trigonal pyramid]. O1, O9 and O12 have 1 Se at 1.70 to 1.71 Å, 1 Zn at 1.98 Å (Se–O–Zn 121 to 127°) and 2 Rb at 2.92 to 3.24 Å. O2, O3, O4, O6, O8, O10 and O11 have 1 Se at 1.69 to 1.71 Å, 1 Zn at 1.94 to 1.98 Å (Se–O–Zn 121 to 128°) and 1 Rb at 2.78 to 3.06 Å. O5 has 1 Se at 1.70 Å, 1 Zn at 1.94 Å (Se–O–Zn 124°) and 1 Rb at 3.43 Å. O7 has 1 Se at 1.70 Å and 1 Zn at 1.92 Å (Se–O–Zn 125°). The shortest Rb–Zn distance is 3.79 Å, Rb–Se 3.82 Å and Zn–Zn 3.86 Å.", "DFT ends in this structure both from the starting structure and from a learned potential's guess.", "Formation energy: −1.329 eV per atom, from bcc Rb (space group Im-3m), hcp Zn (space group P6_3/mmc), trigonal Se (space group P3_121) and O₂ molecules.", "Magnetism: no moments survive from a start with parallel spins.", "Band gap (r²SCAN): 4.60 eV, indirect, from Γ to a point near k = (0.44, 0.32, 0.04). The least direct gap is 4.62 eV, at a point near k = (0.16, 0, −0.04). Here k is in the reciprocal axes of the conventional cell."]}, "run_times": {"this_calculation": ["The learned potential PET-MAD, first guess at the structure, which DFT may not use (84 atoms): 20 s on 4 vCPUs (Intel Xeon).", "r²SCAN single point, 3 runs (84 atoms): from 50 s (8 k-points, spin-polarised) to 77 s (36 k-points) on 16 vCPUs, summing to 3.1 min.", "r²SCAN relaxation, 2 runs (84 atoms): 27 s (4 k-points, 7 steps) and 73 s (8 k-points, 8 steps) on 16 vCPUs (AMD EPYC).", "r²SCAN single point with band energies, 3 runs (84 atoms, 8 k-points): from 61 s (bands at 36 k-points) to 3.9 min (bands at 37 k-points) on 16 vCPUs, summing to 6.3 min.", "Together these used 3.0 vCPU-hours."]}}